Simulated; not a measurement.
{"subject": "a clean grain boundary", "material": "Ta (bcc)", "boundary": "Σ13 (320)[001] symmetric tilt boundary", "method": "Plane-wave PAW DFT in our DFT code, at 0 K, without vibrations or spin–orbit coupling. The cell is a periodic bicrystal of 60 atoms, with two equivalent boundaries about 14 Å apart. r²SCAN relaxed its atoms (to 0.01 eV/Å, from a shaken start in place of the program's test for saddles) and its third vector, with the other two held at r²SCAN's bulk lattice. The boundary's energy is the bicrystal's excess over the perfect crystal, on the same k-points in the plane. The work of separation is the energy to part one boundary into two faces in the same repeat, so it has no plastic work and no larger reconstruction. The faces are as the cut leaves them, and may keep part of the boundary. r²SCAN relaxed the faces on a coarser mesh, and their energy is on the bicrystal's. The values in PBEsol and RPBE are single points on r²SCAN's structures, scaled evenly to each method's own bulk volume. The bicrystal's mesh has 84 k-points, a Gaussian smearing of 0.15 eV is extrapolated to none, and the smooth cutoff's middle is 450 eV in r²SCAN, 450 eV in PBEsol and 450 eV in RPBE. The search for lower electronic states was on for these energies.", "search": "Potentials only proposed the structures. 2,957 trials, many with annealing, varied the grains' slide and the boundary's number of atoms, in repeats of up to 2 coincidence cells. Most ran on the learned potential NEP89, and the learned potential PET-MAD ranked the best. The first two searches, which were independent, ended on the same energy. r²SCAN relaxed 4 candidates, and this is the lowest that ended soundly, or the simplest within 0.003 J/m² plus 0.7% of it. The cut is the weakest that the potential found among 36 flat and wavy ones.", "lab_check": "This sort missed its lab check, of clean boundaries in metals. The median of three of our higher-energy boundaries stood for a polycrystal. The energies were measured hot, and ours are at 0 K. Works of separation are unchecked.", "our_tests": "These are of samples from all our crystals. Of 62 boundaries searched again, about three times as long and from other seeds, 4 fell by 3 to 5% in energy and no other by over 1%. In 30, grains 1.7 times as thick changed the energy by 1.3% on average (at most 6.5%), and the excess volume by 0.03 Å (10% of its mean). Relaxing 13 again, with no symmetry and the program's own tolerances and test for saddles, left 12 within 0.5%, while one grain of the other transformed. On six, VASP's r²SCAN was within 3% of our DFT code's in the work of separation, and in the energy within 4%, or 0.003 J/m² for a twin of 0.02.", "geometry": {"relation": "The upper grain is the lower one turned by 180° about the boundary's normal.", "disorientation_deg": 22.6, "lower_grain's_directions": {"x": "[001]", "y": "[2-30]"}, "r²SCAN_lattice_constants_A": [3.305, 3.305, 3.305], "in_series": ["symmetric tilt about [001], at 67.4° (the tilt angle, which is 0° on (100))"]}, "boundary_energy_J_m2": {"r²SCAN": 1.253, "PBEsol": 1.277, "RPBE": 1.173}, "work_of_separation_J_m2": {"r²SCAN": 4.13, "PBEsol": 4.23, "RPBE": 3.52}, "agreement": "The methods agree on the sign of the boundary's energy, and span 8% of r²SCAN's value. The methods agree on the sign of the work of separation, and span 17% of r²SCAN's value.", "r²SCAN_plain_faces": {"about": "r²SCAN relaxed the perfect crystal's slab, 14 Å thick or more and in its smallest repeat, at the flat cut on this plane that the potential found weakest. Where the grains' planes differ, it's the mean of their two slabs. The work to those faces is the work of that cleaving less the boundary's energy.", "work_of_cleaving_the_perfect_crystal_J_m2": 5.38, "work_of_separation_to_those_faces_J_m2": 4.12}, "r²SCAN_form": {"about": "A bond joins atoms within 3.99 Å. An atom is disturbed if its nearest shells, of twelve or more atoms, lie, as a root mean square, over a tenth of the shortest bond from their places in either grain. A hole's radius is the distance from its middle to the nearest nucleus. Counts are for one boundary.", "excess_volume_A3_per_A2": 0.18, "repeat_in_coincidence_cells": 1, "repeat's_area_A2": 39.4, "the_boundary's_plane_is": "no mirror or glide plane", "disturbed_atoms_per_nm2": 30.5, "net_bonds_missing_per_nm2": 2.5, "bonds_cut_in_separation_per_nm2": 50.8, "shortest_distances_A": {"bicrystal": {"Ta–Ta": 2.61}, "bulk": {"Ta–Ta": 2.86}}, "roomiest_hole's_radius_A": {"bicrystal": 2.08, "bulk": 1.85}}, "r²SCAN_sites": {"about": "The 12 most disturbed of the boundary's unlike sites, and then the bulk's.", "columns": ["element", "height_over_the_boundary_A", "in_each_repeat", "bonds", "shortest_bond_A", "mean_bond_A", "voronoi_volume_A3", "bader_charge_e"], "rows": [["Ta", 0.53, 1, 13, 2.61, 3.04, 17.9, -0.13], ["Ta", -0.64, 1, 14, 2.62, 3.13, 18.4, -0.13], ["Ta", 0.67, 1, 15, 2.79, 3.2, 19.9, 0.07], ["Ta", -0.75, 1, 15, 2.81, 3.18, 19.6, 0.06], ["Ta", 1.63, 1, 13, 2.62, 3.03, 18.0, -0.09], ["Ta", -1.67, 1, 13, 2.61, 3.01, 17.7, -0.08], ["Ta", 0.56, 1, 14, 2.77, 3.07, 18.2, -0.01], ["Ta", 1.84, 1, 14, 2.82, 3.12, 19.3, 0.08], ["Ta", 2.72, 1, 13, 2.63, 3.0, 17.6, -0.08], ["Ta", -2.01, 1, 15, 2.79, 3.18, 19.6, 0.08], ["Ta", -2.87, 1, 13, 2.63, 3.01, 17.8, -0.07], ["Ta", -1.77, 1, 14, 2.77, 3.07, 18.1, 0.0], ["Ta", "bulk", null, 14, 2.86, 3.05, 18.0, 0.0]]}, "r²SCAN_other_forms": [{"repeat_in_coincidence_cells": 1, "boundary_energy_J_m2": 1.259, "excess_volume_A3_per_A2": 0.17}, {"repeat_in_coincidence_cells": 1, "boundary_energy_J_m2": 1.317, "excess_volume_A3_per_A2": 0.2}], "r²SCAN_structure": {"about": "The relaxed bicrystal, in Cartesian Å. One boundary lies at z = 13.93, and the other at about 0.", "cell": [[3.305, 0.0, 0.0], [0.0, 11.916, 0.0], [0.0, 0.0, 27.853]], "atoms": ["Ta 0.04 4.66 0.53", "Ta 1.70 7.05 0.56", "Ta 0.09 9.34 0.67", "Ta 2.22 11.71 1.63", "Ta 0.57 2.11 1.84", "Ta 1.91 4.43 2.72", "Ta 0.21 6.78 2.89", "Ta 1.91 9.04 3.19", "Ta 0.39 11.33 3.84", "Ta 2.05 1.70 4.24", "Ta 0.32 3.99 4.89", "Ta 1.94 6.33 5.21", "Ta 0.31 8.62 5.57", "Ta 1.99 10.89 6.08", "Ta 0.34 1.26 6.58", "Ta 1.96 3.54 7.14", "Ta 0.31 5.84 7.51", "Ta 1.97 8.16 7.87", "Ta 0.36 10.45 8.39", "Ta 2.01 0.83 8.85", "Ta 0.28 3.09 9.47", "Ta 1.91 5.37 9.82", "Ta 0.31 7.72 10.09", "Ta 2.09 10.02 10.75", "Ta 0.45 0.39 11.05", "Ta 1.82 2.70 11.92", "Ta 0.13 4.97 12.15", "Ta 1.86 7.33 12.26", "Ta 0.69 9.71 13.18", "Ta 2.39 0.15 13.29", "Ta 3.27 7.25 14.46", "Ta 1.61 4.87 14.49", "Ta 3.21 2.58 14.60", "Ta 1.09 0.20 15.56", "Ta 2.74 9.81 15.77", "Ta 1.40 7.49 16.65", "Ta 3.10 5.13 16.82", "Ta 1.40 2.87 17.11", "Ta 2.92 0.59 17.76", "Ta 1.26 10.21 18.17", "Ta 2.99 7.93 18.82", "Ta 1.36 5.58 19.14", "Ta 3.00 3.30 19.50", "Ta 1.31 1.03 20.01", "Ta 2.96 10.66 20.50", "Ta 1.34 8.37 21.07", "Ta 3.00 6.07 21.44", "Ta 1.33 3.76 21.79", "Ta 2.95 1.47 22.32", "Ta 1.30 11.09 22.78", "Ta 3.03 8.82 23.40", "Ta 1.40 6.55 23.75", "Ta 2.99 4.20 24.02", "Ta 1.21 1.90 24.68", "Ta 2.85 11.52 24.98", "Ta 1.48 9.21 25.85", "Ta 3.17 6.95 26.08", "Ta 1.44 4.59 26.18", "Ta 2.62 2.20 27.10", "Ta 0.91 11.77 27.21"]}, "run_times": ["search for the boundary's low forms, on the learned potential NEP89 (in LAMMPS) and the learned potential PET-MAD, 2 runs: 503 to 688 s each on 16 vCPUs (AMD EPYC).", "r²SCAN relaxation of the bulk, in our DFT code (1 atoms): 16 s on 16 vCPUs (AMD EPYC).", "r²SCAN relaxation of one form of the boundary, with single points of it and of the perfect crystal, in our DFT code, 4 runs (56 to 60 atoms): 450 to 770 s each on 16 vCPUs (Intel Xeon, Intel Xeon 6975P-C).", "r²SCAN single points of the bicrystal and the perfect crystal, in our DFT code, 3 runs (56 to 60 atoms): 1,105 to 3,615 s each on 16 vCPUs (Intel Xeon).", "search for the weakest cut, on the learned potential PET-MAD (60 atoms): 48 s on 16 vCPUs (AMD EPYC).", "r²SCAN relaxation and single point of the cleaved cell, in our DFT code, 2 runs (31 to 60 atoms): 1,406 to 4,726 s each on 16 vCPUs (Intel Xeon).", "PBEsol relaxation of the bulk, in our DFT code (1 atoms): 15 s on 16 vCPUs (AMD EPYC).", "PBEsol single points of the bicrystal and the perfect crystal, in our DFT code (60 atoms): 615 s on 16 vCPUs (Intel Xeon).", "PBEsol single point of the cleaved cell, in our DFT code (60 atoms): 1,833 s on 16 vCPUs (Intel Xeon).", "RPBE relaxation of the bulk, in our DFT code (1 atoms): 19 s on 16 vCPUs (AMD EPYC).", "RPBE single points of the bicrystal and the perfect crystal, in our DFT code (60 atoms): 473 s on 16 vCPUs (AMD EPYC).", "RPBE single point of the cleaved cell, in our DFT code (60 atoms): 788 s on 16 vCPUs (Intel Xeon).", "search for the perfect crystal's weakest flat cut, on the learned potential PET-MAD (31 atoms): 18 s on 8 vCPUs (AMD EPYC)."]}